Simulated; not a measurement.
{"formula": "Sc3Zn", "space_group": "Imma", "property": "a calculation that gave no result", "of": {"calculation": "magnetocrystalline anisotropy", "settings": {"functional": "r2SCAN", "self-consistent": false}}, "method": {"name": "magnetocrystalline anisotropy, for the crystal as relaxed in r²SCAN", "program": "dft"}, "caution": "The crystal's structure or ground state is in some doubt; see the notes after the results.", "structure": {"cell": {"a": 6.31, "b": 8.716, "c": 6.235}, "sites": [["Sc", "4e", 0, 0.25, 0.0832], ["Sc", "8g", 0.25, 0.5427, 0.25], ["Zn", "4e", 0, 0.25, 0.5073]], "relaxed_in": "r²SCAN", "starting_structure": "a calculated one from the Alexandria database"}, "ground_state": {"method": "r²SCAN", "program": "dft", "energy_above_hull_meV_per_atom": 65, "magnetic_order": "ferromagnetic", "kind_of_order_is_decided_in_this_method": false}, "notes_on_the_results": {"notes": ["The anisotropy is not settled, since the spins' response to spin–orbit coupling could not be solved.", "The remaining notes are on the crystal's structure and ground state.", "The magnetic order is undecided, since the lowest states are too close to rank with confidence. DFT often gives a metal weak moments that the real one lacks, so this one's may not be real."]}, "run_times": {"this_calculation": ["r²SCAN single point with force-theorem magnetic anisotropy, stopped by an error (8 atoms, 6×6×6 k-mesh, spin-polarised): 27 s on 16 vCPUs (Intel Xeon)."]}}